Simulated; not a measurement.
{"step": "Ru(chd)(CO)* → Ru(chd)* + CO*", "covered_by": "Si*, 14 in the cell, or 14.4 a nm²", "abbreviations": {"chd": "1,3-cyclohexadiene, C6H8"}, "face": "CsCl-type RuSi(110)", "about": "Part of a network of reactions for the thermal atomic layer deposition of RuSi on itself. The slab was cut from the crystal at rev-vdW-DF2's lattice (a = 2.931 Å), and is 6.3 Å thick, with its lowest 50% of atoms held and Ru and Si outermost. In rev-vdW-DF2 it had the lowest surface energy of 8 endings of 5 low-index faces that aren't polar, each in its smallest cell, at chemical potentials midway between those of the film's equilibria with its two neighbouring solids. In rev-vdW-DF2's tests of this slab with Cl, CO and an adatom, a finer k-mesh than the energies' moved an energy of adsorption by up to 0.03 eV (1.5%), a wider cell (where the site was the same) by 0.02 eV (1.1%), and more held layers by 0.04 eV (2.2%), where the percentages are of those energies' mean size. The film is taken to be this form of the crystal, though it may grow in another, or be amorphous.", "method": "Plane-wave PAW DFT in our DFT code. rev-vdW-DF2 made the structures and vibrations, from starts that learned potentials proposed, and r²SCAN+rVV10, optB88-vdW and RPBE are single points on those structures. optB88-vdW is close kin to rev-vdW-DF2, so their agreement shows little. RPBE has no dispersion, so it binds large fragments too weakly, to the slab and to each other. A star marks what is adsorbed. Energies are electronic, with no zero-point energy unless they say so. PET-MAD ran with D3 dispersion. The slab is Ru32Si32, with its lowest 32 atoms held, in a cell of 0.97 nm² by 27.5 Å, with a dipole correction. Its k-mesh is 2×2 shifted for structures and 3×3 for energies, which are extrapolated from a Gaussian smearing of 0.2 eV. Each energy had a search for lower electronic states. rev-vdW-DF2's also tested for a magnet, and the other methods have spin only where it found one. In a bond or a structure the slab's atoms are marked (s) and the layer's (l), and z is from the slab's highest atom under the layer alone. Atoms count as bonded within 1.22 times the sum of their covalent radii plus 0.1 Å, and hollows of different stacking aren't told apart. Wavenumbers are with the slab held still, so by the reduced mass the stretch of a bond to one of its atoms is too low, by up to about half where that atom is much the lighter. The layer is held still too, so the stretch of a heavy atom's bond to one of its light atoms can be several times too low. The layer serves as the surface. Its atoms stay near their places in the lowest arrangement found in which all touch the slab, and none of the slab's moves by over about 1.8 Å. Each energy is taken against that layer alone. Whatever the equation names is added to the whole layer. Whether such a layer would form, or last at a process's temperature, isn't tested here. Each reactant and product is at its lowest found, in a cell of its own with the whole layer.", "the_layer_alone_in_rev-vdW-DF2": {"copies_by_their_bonds": {"Si to 1 Ru and 1 Si": 10, "Si to 2 Ru and 1 Si": 4}, "contacts_of_bonding_length_between_copies": {"Si–Si": 22}}, "search": "The learned potential PET-MAD began 18 scans and 40 guesses with the bonds half made, and refined the lowest. DFT tried 3 of its lowest paths, and a lower one may exist. Moves between sites are taken to be faster than the step.", "known_errors": ["Against 15 barriers of small molecules on Ru, Rh, Ir and NiAl, derived from measurements (three are those of functionals that match molecular beams, one of them RPBE), the mean absolute error was 0.41 eV (46% of the mean size) in rev-vdW-DF2, 0.50 (55%) in r²SCAN+rVV10, 0.35 (39%) in optB88-vdW and 0.16 (18%) in RPBE. On average rev-vdW-DF2 put the 7 from the gas 0.56 eV (77%) too low, the 5 splittings on the surface 0.29 eV (31%) too low and the 3 recombinations 0.28 eV (22%) too high. In rev-vdW-DF2, 29 differences between them of over 0.2 eV (0.87 on average) were 58% off, and 86% had the right sign. So rev-vdW-DF2 missed our pass mark (0.2 eV and 25%, with differences under 50% off and 85% right in sign). RPBE met it. Trends between faces are barely tested. No measured case had a halogen, a precursor or a large ligand, or was on Mo or a silicide.", "In all 26 whole reactions that were checked against tabulated enthalpies (of metal halides, carbonyls and RuO₄), all four methods put the way from the gaseous precursor to the film too far uphill, by a mean 1.6 to 1.9 eV a molecule (47% to 57% of the mean size). Their spread doesn't show this error, and how it's shared among the steps is unknown.", "That check is of clean faces. Among spectators only two values were checked, water's binding among O on Ru and CO's barrier to burning among O on Rh (with 0.44 of a layer, against the measured 0.5), and the mean absolute error was 0.18 eV (20% of the mean size) in rev-vdW-DF2, 0.33 (37%) in r²SCAN+rVV10, 0.18 (21%) in optB88-vdW and 0.27 (30%) in RPBE. These are too few for a pass.", "A lower arrangement may exist. A fragment that is no step's reactant has seldom had such a start.", "Of 161 random states and tops on covered faces, a search twice as long from another seed found one lower by over 0.1 eV for 29 (18%), by 1.12 eV at most, and only a higher one for 25. It found one for 1 of the 2 that had none.", "In 14 random cases with no spin in the narrower cells, VASP's r²SCAN+rVV10 gave the saddles' heights over their two ends within 0.008 eV of this program's on average (1.0% of their mean size), and 0.04 eV at worst."], "outcome": "The top is a saddle that was converged on DFT's forces, with a negative curvature along its mode. DFT relaxations from its two sides gave the structures before and after it. Those could stop at 0.05 eV/Å, so either may be a shelf and no true minimum.", "top_above_the_reactants_eV": {"covered": {"rev-vdW-DF2": 1.2, "r²SCAN+rVV10": 1.11, "optB88-vdW": 1.38, "RPBE": 1.39, "range": "0.28 eV, 22% of their mean size (0.27 eV without RPBE)"}, "clean": {"rev-vdW-DF2": 0.64, "r²SCAN+rVV10": 0.72, "optB88-vdW": 0.58, "RPBE": 0.78}}, "top_above_the_products_eV": {"covered": {"rev-vdW-DF2": 0.85, "r²SCAN+rVV10": 0.86, "optB88-vdW": 1.01, "RPBE": 0.86, "range": "0.16 eV, 18% of their mean size (0.16 eV without RPBE)"}, "clean": {"rev-vdW-DF2": 0.46, "r²SCAN+rVV10": 0.56, "optB88-vdW": 0.44, "RPBE": 0.77}}, "reaction_energy_eV": {"covered": {"rev-vdW-DF2": 0.36, "r²SCAN+rVV10": 0.25, "optB88-vdW": 0.37, "RPBE": 0.53, "range": "0.28 eV, 74% of their mean size (0.12 eV without RPBE)", "signs": "agree"}, "clean": {"rev-vdW-DF2": 0.18, "r²SCAN+rVV10": 0.17, "optB88-vdW": 0.14, "RPBE": 0.01}}, "rise_of_the_top_from_the_clean_face_eV": {"rev-vdW-DF2": 0.47, "r²SCAN+rVV10": 0.45, "optB88-vdW": 0.51, "RPBE": 0.23, "range": "0.28 eV, 67% of their mean size (0.06 eV without RPBE)", "signs": "agree"}, "rates": {"about": "By transition-state theory, at kT/h over the highest in free energy of the top and the two sides, with no tunnelling, diffusion or count of equivalent paths. Where two fragments meet, a constant is per site, and is to be multiplied by both coverages. The adsorbate's atoms vibrate harmonically on a rigid slab, with imaginary modes and those under 50 cm⁻¹ raised to that, which understates the entropy of what is loosely bound. They leave out the layer's own vibrations and the entropy of its arrangements.", "°C": [200, 300, 400], "forward": {"rev-vdW-DF2_zero_point_change_to_the_top_eV": -0.04, "rev-vdW-DF2_prefactor_over_the_top_at_300_°C_per_s": "1.2e+12", "log10_rate_constant_per_s": {"rev-vdW-DF2": [-0.3, 1.9, 3.4], "r²SCAN+rVV10": [0.6, 2.7, 4.1], "optB88-vdW": [-2.2, 0.3, 2.1], "RPBE": [-2.4, 0.2, 2.0], "range": [3.0, 2.5, 2.1], "range_without_RPBE": [2.8, 2.4, 2.0]}}, "backward": {"rev-vdW-DF2_zero_point_change_to_the_top_eV": -0.01, "rev-vdW-DF2_prefactor_over_the_top_at_300_°C_per_s": "2.2e+12", "log10_rate_constant_per_s": {"rev-vdW-DF2": [3.4, 5.0, 6.1], "r²SCAN+rVV10": [3.3, 4.9, 6.0], "optB88-vdW": [1.7, 3.6, 4.9], "RPBE": [3.3, 4.9, 6.0], "range": [1.7, 1.4, 1.2], "range_without_RPBE": [1.7, 1.4, 1.2]}}}, "in_rev-vdW-DF2": {"apart": {"Ru(chd)(CO)*": "Ru to 3 Si", "Ru(chd)*": "Ru to 4 Si", "CO*": "C to 2 Si"}, "along_the_path": {"before": {"eV_against_the_top_on_the_structures_mesh": -0.77, "parting_Ru1–C16_Å": 1.89, "bonded": "Ru to 4 Si"}, "top": {"eV_against_the_top_on_the_structures_mesh": 0.0, "parting_Ru1–C16_Å": 2.66, "bonded": "Ru to 4 Si; C to 2 Si"}, "after": {"eV_against_the_top_on_the_structures_mesh": -0.21, "parting_Ru1–C16_Å": 3.48, "bonded": "Ru to 4 Si; C to 2 Si"}}, "at_the_top": {"bonds_to_the_slab_Å": {"Ru1–Si(l)": [2.39, 2.41, 2.43, 2.44], "C16–Si(l)": [2.04, 2.09]}, "own_bonds_Å": {"Ru1–C2": 2.18, "Ru1–C4": 2.22, "C2–C4": 1.43, "Ru1–C6": 2.31, "C4–C6": 1.42, "C6–C8": 1.51, "C8–C11": 1.54, "Ru1–C14": 2.25, "C2–C14": 1.43, "C11–C14": 1.51, "C16–O17": 1.2}, "bader_charge_e": -1.19, "bader_charges_e": {"Ru1": -0.13, "C2": -0.1, "C4": -0.1, "C6": -0.1, "C8": 0.06, "C11": 0.06, "C14": -0.1, "C16": 0.15, "O17": -1.1}, "work_function_eV": {"the_layer_alone": 4.31, "with_it": 4.11}, "wavenumbers_cm-1": "22 58 69 77 120 150 172 185 209 249 276 281 326 347 407 429 524 541 596 772 804 822 838 874 904 913 973 990 1002 1056 1107 1129 1167 1218 1250 1304 1322 1391 1405 1414 1444 1454 1638 2897 2912 2988 3016 3031 3040 3063 3072", "structure_Å": "Ru1 0.00 0.00 3.67; C2 -1.29 0.84 5.21; H3 -2.21 1.36 4.90; C4 -0.05 1.54 5.26; H5 0.02 2.59 4.96; C6 1.10 0.76 5.55; H7 2.07 1.25 5.43; C8 1.05 -0.35 6.57; H9 1.29 0.07 7.56; H10 1.84 -1.09 6.35; C11 -0.33 -1.04 6.60; H12 -0.84 -0.84 7.56; H13 -0.21 -2.13 6.53; C14 -1.22 -0.55 5.48; H15 -2.13 -1.14 5.30; C16 1.22 -2.36 3.83; O17 1.20 -2.94 4.88; Si(l) -1.88 -0.40 2.18; Si(l) -0.08 -1.96 2.24; Si(l) -0.56 1.61 1.96; Si(l) 1.92 0.57 2.38; Si(l) 2.30 -2.94 2.20"}}, "doubts": ["Some of these results are doubtful; see the notes after them."], "notes_on_the_results": {"doubts": ["Ru(chd)(CO)* moves distant atoms of the slab or the layer by up to 0.65 Å, so its energy may include a change of the face itself.", "Ru(chd)* moves an atom of the slab or the layer by 1.49 Å, so it doesn't simply lie on the face as that was cut.", "In rev-vdW-DF2 1 of 5 starts of CO* didn't stay as they were. The lowest of those moved an atom of the surface by 1.6 Å, 0.15 eV above the given state.", "On a rigid slab the saddle has no imaginary mode, so its lowest one is left out of the rates."]}, "run_times": ["a search for a fragment's layers with the learned potential PET-MAD (84 atoms): 1,604 s on 16 vCPUs (AMD EPYC).", "anneals by molecular dynamics, and relaxations with a learned potential, and not DFT (78 atoms): 102 s on one shared H100.", "relaxations with a learned potential, and not DFT (78 atoms): 2 s on one shared H100.", "rev-vdW-DF2 relaxation of a slab in our DFT code, 5 runs (78 atoms): 46 to 91 s each on 16 vCPUs (AMD EPYC).", "rev-vdW-DF2 single point on a slab in our DFT code, with a search for lower electronic states, 4 runs (78 to 95 atoms): 35 to 444 s each on 16 vCPUs (AMD EPYC, Intel Xeon).", "a search for a fragment's poses with the learned potential PET-MAD (95 atoms): 1,006 s on 16 vCPUs (AMD EPYC).", "a search for a step's saddles with the learned potential PET-MAD, 2 runs (95 atoms): 1,462 to 2,096 s each on 16 vCPUs (AMD EPYC, Intel Xeon).", "rev-vdW-DF2 search for a saddle and its ends in our DFT code, with the learned potential PET-MAD choosing the steps (95 atoms): 1,500 s on 16 vCPUs (AMD EPYC).", "r²SCAN+rVV10 single point on a slab in our DFT code, with a search for lower electronic states, 2 runs (78 to 95 atoms): 134 to 433 s each on 16 vCPUs (Intel Xeon).", "optB88-vdW single point on a slab in our DFT code, with a search for lower electronic states, 2 runs (78 to 95 atoms): 30 to 71 s each on 16 vCPUs (AMD EPYC, Intel Xeon).", "RPBE single point on a slab in our DFT code, with a search for lower electronic states, 2 runs (78 to 95 atoms): 29 to 38 s each on 16 vCPUs (AMD EPYC).", "rev-vdW-DF2 force constants of an adsorbate by finite differences in our DFT code, 3 runs (95 atoms): 739 to 832 s each on 16 vCPUs (Intel Xeon)."]}